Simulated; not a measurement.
{"formula": "MgZnAl2", "space_group": "I4/mmm", "property": "plasma frequency and Fermi velocity", "method": {"name": "r²SCAN", "program": "The DFT code and BoltzTraP2 26.3.1", "known_error": "In our tests on 28 metals, its plasma frequencies missed the measured ones by 13% in the median and were mostly too high, most of all in the magnets Fe and FeSn, at 1.7 and 2.6 times the measured."}, "notes": ["BoltzTraP2 interpolated the bands from 278 irreducible k-points. The sums over the Fermi surface are at 300 K, without spin–orbit coupling. The plasma frequency is Drude's, unscreened. All electrons are taken to have one mean free path λ, which isn't calculated. Correlations that make electrons heavier are left out."], "structure": {"cell": {"a": 4.022, "c": 8.423}, "sites": [["Mg", "2a", 0, 0, 0], ["Zn", "2b", 0, 0, 0.5], ["Al", "4d", 0, 0.5, 0.25]], "relaxed_in": "r²SCAN", "starting_structure": "a calculated one from the Alexandria database"}, "values": {"plasma_frequency_eV": 9.61, "rms_fermi_velocity_1e5_m_per_s": 13.4, "resistivity_times_mean_free_path_1e-16_ohm_m2": 7.36, "lowest_plasma_frequency_eV": 9.31, "highest_plasma_frequency_eV": 9.75, "resistivity_times_mean_free_path_along_best_axis_1e-16_ohm_m2": 7.14, "resistivity_times_mean_free_path_along_worst_axis_1e-16_ohm_m2": 7.84}, "ground_state": {"method": "r²SCAN", "program": "dft", "energy_above_hull_meV_per_atom": 93, "magnetic_order": "none"}, "notes_on_the_results": {"notes": ["The plasma frequency is 9.75 eV in the ab plane and 9.31 along c, with a root mean square of 9.61. On their own k-mesh, these sums have 0.34 states per eV and atom at the Fermi level.", "The resistivity times λ is 7.14 × 10⁻¹⁶ Ω m² in the ab plane and 7.84 along c, with a harmonic mean of 7.36."]}, "run_times": {"this_property": ["r²SCAN single point with band energies, 3 runs (4 atoms, 600 k-points): from 8 s (bands at 105 k-points) to 21 s (bands at 320 k-points) on 4 vCPUs (Intel Xeon), summing to 40 s.", "BoltzTraP2, band interpolation and Boltzmann transport, 2 runs (4 atoms, 4 bands): 6 s (105 irreducible k-points) and 6 s (278 irreducible k-points) on 4 vCPUs (AMD EPYC).", "Together these used 3.5 vCPU-minutes."]}}